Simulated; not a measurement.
{"formula": "TaCo2", "space_group": "I4_1/amd", "property": "relaxed structure and ground state", "method": {"name": "r²SCAN0", "program": "dft", "in_general": "The crystal is relaxed with density functional theory in a plane-wave PAW code, using r²SCAN0, a hybrid of r²SCAN with a quarter of exact exchange, with spin. DFT starts from a learned potential's guess (PET-MAD or PET-OMat) where that lies near the starting structure, and from the starting structure too where the guess goes far. A few collinear magnetic orders are tried wherever a moment survives, and the relaxation keeps the starting symmetry unless such an order lowers it. All this is at 0 K, for perfectly ordered crystals, without zero-point energy, spin–orbit coupling, a Hubbard U or long-range dispersion forces. Here r²SCAN relaxes each crystal first and searches its magnetic orders. r²SCAN0 then relaxes it again on a coarser k-mesh, and its energy is corrected to the usual mesh by the change that r²SCAN shows between the two. In HSE06, where we tested it, that leaves an error of about 2 meV per atom in an insulator, and up to 20 in a metal. Where both functionals give a crystal no moments and a gap of over 0.15 eV, and r²SCAN shows that the coarser mesh displaces its structure, that is corrected in the same way.", "caveats": ["In a magnetic alloy or element, r²SCAN0 has several states of the d orbitals, and one of lower symmetry may lie below this one. In our tests in HSE06 one did in four of eight such metals, by 0.04 to 0.21 eV per atom. Opposed spins can themselves lower the symmetry and reach such a state, so the difference between the two orders may be off by as much.", "The hcp Co that was compared keeps the crystal's symmetry. In our tests in HSE06, a state of its d orbitals with lower symmetry lay up to 0.11 eV per atom below that, though still above fcc Co."]}, "notes": ["In a magnetic alloy or element, r²SCAN0 has several states of the d orbitals, and one of lower symmetry may lie below this one. In our tests in HSE06 one did in four of eight such metals, by 0.04 to 0.21 eV per atom. Opposed spins can themselves lower the symmetry and reach such a state, so the difference between the two orders may be off by as much.", "r²SCAN0 began from r²SCAN's result, and ran on a coarser k-mesh. Its energy is corrected to the usual mesh by the change that r²SCAN shows between the two, which in a metal leaves it uncertain by 5 to 20 meV per atom.", "The hcp Co that was compared keeps the crystal's symmetry. In our tests in HSE06, a state of its d orbitals with lower symmetry lay up to 0.11 eV per atom below that, though still above fcc Co."], "structure": {"origin_choice": 2, "cell": {"a": 4.673, "c": 7.55}, "sites": [["Ta", "4a", 0, 0.75, 0.125], ["Co", "8d", 0, 0, 0.5]], "relaxed_in": "r²SCAN0", "starting_structure": "a measured one from the Crystallography Open Database", "before_relaxation": {"space_group": "Fd-3m", "origin_choice": 2, "cell": {"a": 6.71}, "sites": [["Ta", "8a", 0.125, 0.125, 0.125], ["Co", "16d", 0.5, 0.5, 0.5]]}}, "values": {"volume_Å3_per_atom": 13.74, "density_g_per_cm3": 12.04, "formation_energy_eV_per_atom": -0.078, "band_gap_eV": 0.0, "magnetic_order": "antiferromagnetic", "net_spin_moment_μB_per_formula_unit": 0.0, "largest_atomic_spin_moment_μB": 2.07}, "measured": ["Measured at an unlisted temperature, in space group Fd-3m: a = 6.710 Å (Dopovidi Akademii Nauk Ukrains'koi RSR, Seriya A: Fiziko-Tekhnichni ta Matematichni Nauki, page 852, 1971; COD 1525074). The relaxed volume is 9.1% larger. The relaxed crystal is less symmetric than the measured one: its cell's shape differs by strains of up to 8.9%."], "notes_on_the_results": {"notes": ["Relaxed TaCo₂: space group I4_1/amd, 6 atoms in the primitive cell, 13.74 Å³ per atom, 12.04 g/cm³", "The crystal began in space group Fd-3m with 6 atoms in the primitive cell, and lost some of that symmetry.", "Neighbours: Ta has 12 Co (8 at 2.78 and 4 at 3.06 Å) and 4 Ta at 3.00 Å. Co has 6 Co (2 at 2.34 and 4 at 2.51 Å) and 6 Ta (4 at 2.78 and 2 at 3.06 Å) [icosahedron].", "Formation energy: −0.078 eV per atom, from bcc Ta (space group Im-3m) and hcp Co (space group P6_3/mmc, antiferromagnetic in the lowest state that our search found in r²SCAN0, unlike the real metal).", "Magnetism: antiferromagnetic, with no net moment. Spins are parallel out to 2.34 Å, and opposed in all of the Co–Co pairs at 2.51 Å. The spins form alternating (001) layers, 1.9 Å apart. The moments within atomic spheres, whose radii are about 0.4 of each atom's shortest bond and so grow with it, are Co ±2.07 μB. r²SCAN searched the magnetic orders from six collinear starts, and its best with opposed spins was then relaxed in r²SCAN0, as were parallel spins. In r²SCAN0 it lies 143 meV per Co below them, give or take 30 on these k-meshes. In r²SCAN itself, the best order with opposed spins lies 35 meV per Co above parallel spins.", "r²SCAN had relaxed the crystal to 12.84 Å³ per atom.", "Band gap (r²SCAN0): none, so it is a metal."]}, "run_times": {"this_calculation": ["r²SCAN single point, 14 runs: from 6 s (6 atoms, 10×10×10 k-mesh, spin-polarised) to 59 s (12 atoms, 216 k-points, spin-polarised, light settings) on 4 vCPUs, summing to 6.2 min.", "r²SCAN single point (12 atoms, 784 k-points, spin-polarised): 15 s on 16 vCPUs (AMD EPYC).", "r²SCAN relaxation (6 atoms, 8×8×8 k-mesh, spin-polarised, 6 steps): 23 s on 4 vCPUs (Intel Xeon).", "r²SCAN relaxation, 2 runs (spin-polarised, 7 steps): 13 s (6 atoms, 8×8×8 k-mesh) and 13 s (12 atoms, 256 k-points) on 16 vCPUs (AMD EPYC).", "r²SCAN0 single point, 6 runs (6 atoms, 6×6×6 k-mesh, spin-polarised): 90 s to 5.6 min each on 16 vCPUs (AMD EPYC), summing to 17 min.", "r²SCAN0 relaxation, 3 runs (6 atoms, spin-polarised): from 3.9 min (6×6×6 k-mesh, 4 steps) to 16 min (6×6×6 k-mesh, 9 steps) on 16 vCPUs (AMD EPYC), summing to 25 min.", "Together these used 12 vCPU-hours."]}}